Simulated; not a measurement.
{"material": "amorphous La₆₀Ta₄₀ oxide", "nominal_atomic_percent": {"La": 20.69, "O": 65.52, "Ta": 13.79}, "how_its_cells_were_made": "The learned potential PET-MAD-S 1.6 cooled 6 melts of about 99 atoms (starting temperature 4200 to 4400 K) at 91 to 97 K/ps, with its pressure corrected to DFT's, to 45% of their starting temperature, and then to 300 K in a few ps. VASP, in r²SCAN+rVV10 without spin, then relaxed each glass's atoms and volume at 0 K. Springs kept the hot anions from pairing. So fast a quench leaves more disorder than a real glass has, and the composition may really crystallise or unmix.", "cell": "Number 5 of 6. One cell's values scatter about the glass's.", "atoms_in_the_cell": {"La": 20, "O": 65, "Ta": 14}, "structure": {"method": "A learned potential's quench, last relaxed in r²SCAN+rVV10 by our DFT code.", "cubic_cell_side_angstrom": 11.309, "positions_angstrom": {"La": [[5.73, 9.78, 7.99], [5.18, 4.83, 10.98], [2.66, 7.6, 2.15], [5.58, 6.22, 7.09], [2.02, 0.62, 2.18], [11.04, 10.02, 4.87], [0.15, 6.26, 10.66], [10.84, 6.58, 4.05], [0.01, 2.19, 10.27], [8.08, 3.6, 4.93], [10.26, 4.54, 7.43], [8.87, 4.1, 1.43], [3.89, 9.69, 4.8], [5.49, 1.78, 2.51], [3.77, 1.5, 10.41], [1.99, 7.35, 6.71], [8.27, 8.51, 10.58], [7.39, 1.19, 10.58], [4.31, 1.91, 5.96], [7.3, 8.44, 3.65]], "O": [[4.65, 7.17, 3.39], [4.59, 3.75, 3.89], [9.46, 1.83, 0.71], [5.46, 9.79, 2.94], [2.29, 3.16, 6.14], [6.85, 6.48, 10.29], [0.77, 4.17, 0.72], [3.65, 10.51, 9.47], [8.44, 2.82, 7.22], [1.38, 2.71, 3.25], [7.75, 5.13, 7.94], [6.3, 9.92, 5.49], [10.62, 8.46, 10.99], [4.22, 8.87, 0.45], [2.94, 3.82, 9.83], [5.35, 4.5, 8.75], [4.07, 10.97, 6.84], [7.71, 11.14, 7.54], [4.53, 7.69, 9.13], [3.34, 5.36, 7.09], [10.05, 4.32, 9.88], [1.63, 1.02, 11.28], [4.38, 0.14, 1.07], [9.11, 6.15, 0.16], [5.66, 2.53, 0.25], [9.56, 6.76, 8.78], [1.55, 5.15, 3.48], [7.51, 3.71, 10.14], [10.82, 0.39, 2.96], [9.38, 4.96, 3.36], [8.19, 2.25, 2.95], [7.09, 0.23, 1.43], [0.67, 5.38, 5.85], [9.73, 0.29, 6.09], [4.29, 8.11, 6.44], [1.76, 8.23, 4.3], [1.98, 8.98, 8.56], [8.75, 9.15, 5.65], [6.58, 5.73, 4.6], [9.12, 6.31, 5.96], [8.35, 10.85, 3.75], [3.58, 5.33, 1.66], [0.29, 7.15, 1.75], [3.27, 2.63, 1.45], [6.49, 10.2, 10.45], [1.74, 10.45, 6.09], [5.91, 1.7, 8.66], [10.63, 3.19, 5.32], [1.16, 5.69, 8.52], [1.25, 9.69, 1.75], [0.63, 3.14, 8.19], [2.75, 1.43, 8.17], [9.45, 10.33, 1.04], [7.29, 7.99, 7.67], [6.45, 4.87, 1.89], [9.54, 9.44, 8.47], [7.1, 8.61, 1.33], [5.98, 3.63, 6.38], [3.78, 0.76, 3.98], [6.72, 1.36, 5.13], [0.37, 0.05, 8.26], [9.89, 8.59, 3.12], [9.42, 1.04, 9.39], [2.25, 7.33, 10.97], [11.01, 8.14, 6.4]], "Ta": [[6.75, 3.3, 8.06], [9.1, 0.59, 2.21], [2.29, 10.92, 7.86], [2.24, 4.18, 8.14], [9.77, 11.2, 7.98], [7.71, 11.16, 5.58], [3.27, 8.59, 10.04], [5.72, 10.0, 1.06], [1.03, 3.74, 4.89], [10.87, 8.97, 1.47], [9.15, 7.84, 7.04], [8.34, 5.43, 9.77], [5.3, 5.37, 3.28], [2.14, 4.03, 1.95]]}}, "density": {"method": "The volume that VASP's r²SCAN+rVV10 gave after the learned potential's quench.", "known_error": "It was 4% from the measured density (root mean square) in 45 oxide glasses and dense films.", "g_per_cm3": 7.29}, "thermal_conductivity": {"method": "Calculated by the harmonic theory of Allen and Feldman, in r²SCAN+rVV10 without spin, by our plane-wave PAW DFT code. That relaxed the cell's atoms again at its volume, to 0.003 eV/Å, and found its force constants by perturbation theory, at 500 eV and Γ. They were interpolated to 4×4×4 wavevectors, with the long-ranged forces of the Born charges. A mode's diffusivity sums its couplings to the others by the heat flux, and we gave that sum's delta function a Gaussian's standard deviation of 0.95 meV, which is four spacings of the lower half of the modes. The modes have Bose–Einstein statistics, and the structure is frozen at every temperature. Anharmonicity, the long free paths of sound waves, any electrons' heat and a film's interfaces are left out.", "known_error": "It usually reads low, and it failed its check on films. For about 55 bulk oxide glasses at room temperature, it gave a median 0.8 of the measured value, and 0.65 to 1.1 for eight in ten. About a quarter of those were measured as diffusivities, which we multiplied by our own heat capacities. For 19 oxide and nitride films the median was 0.8 too, but that range was 0.5 to 1.6, and it predicted the changes between one laboratory's films no better than assuming none. In–Zn and In–Ga–Zn oxides read 0.45 to 0.75, and no oxide of Hf or Zr could be checked. Other temperatures are nearly unchecked, and the cold values can be much lower still, as Si₃N₄'s was at 100 K.", "at_300_k_w_per_m_k": 0.707, "along_x_y_and_z_at_300_k_w_per_m_k": [0.704, 0.667, 0.75], "by_temperature_w_per_m_k": {"100 K": 0.39, "150 K": 0.515, "200 K": 0.603, "250 K": 0.664, "300 K": 0.707, "400 K": 0.76, "500 K": 0.789, "600 K": 0.806}}, "dielectric_response": {"method": "Perturbation theory in r²SCAN+rVV10 by our DFT code, on a shifted 2×2×2 mesh, with the ions' part from the harmonic modes at Γ. One soft mode can dominate that part in a cell.", "known_error": "These weren't themselves checked against measurements. In 356 oxide cells both constants were a median 2% above those of a method in VASP, whose static constant erred by about 25% against measured oxides. That one was 1.6 to 1.8 times too high for five of nine films with much La or Zr, and only 0.4 to 0.6 of the four highest measured constants, those of Nb₂O₅, SrTa₂O₆, LaLuO₃ and a bismuth borate.", "electronic_dielectric_constant": 4.32, "static_dielectric_constant": 21.8, "mean_born_charges_e": {"La": 4.28, "O": -2.5, "Ta": 5.47}}, "run_times": ["r²SCAN+rVV10 relaxation, perturbation theory with a field and Allen–Feldman sums in our DFT code (99 atoms): 619 s on 16 vCPUs (AMD EPYC)."]}